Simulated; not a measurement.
{"formula": "Ni5O4(AsO4)2", "space_group": "C2", "property": "magnetic ground state among collinear orders", "method": {"name": "r²SCAN+U (U = 2.4 eV on Ni)", "program": "dft", "known_error": "On oxides and halides with a U in our tests, it told rightly whether a magnet has a net moment or is an antiferromagnet in 158 of 184, missed measured ordered moments by 0.3 μB on average, and gave an order to 10 of 11 that really have none. Its competing phases and elements may have used one too. Put on one zero, their energies agreed within 0.13 meV per atom in nine of ten, but about one magnetic run in fifty ended in another state."}, "notes": ["The moments are spins alone, and a site's is that within a sphere whose radius is about 0.4 of its atom's shortest bond.", "A label such as Ni3 counts that element's sites, in the structure's order.", "In our tests on oxides, the gap in r²SCAN with a U missed measured ones by 0.5 eV on average, and was about as often too wide as too narrow.", "With a U, an order of the d orbitals can distort a crystal far more than it really does."], "caution": "Some of these results are doubtful; see the notes after them.", "structure": {"cell": {"a": 9.328, "b": 8.63, "c": 5.054, "beta": 96.25}, "sites": [["Ni", "2a", 0, 0, 0], ["Ni", "2a", 0, 0.3314, 0], ["Ni", "2a", 0, 0.6637, 0], ["Ni", "2b", 0, 0.4887, 0.5], ["Ni", "2b", 0, 0.8428, 0.5], ["As", "4c", 0.1846, 0.1662, 0.5522], ["O", "4c", 0.0905, 0.4939, 0.8451], ["O", "4c", 0.0928, 0.8314, 0.8615], ["O", "4c", 0.1175, 0.1676, 0.8567], ["O", "4c", 0.1304, 0.009, 0.3735], ["O", "4c", 0.1305, 0.6623, 0.3836], ["O", "4c", 0.1309, 0.3276, 0.3768]], "relaxed_in": "r²SCAN+U (U = 2.4 eV on Ni)", "starting_structure": "a calculated one from the Materials Project"}, "values": {"magnetic_order": "ferrimagnetic", "kind_of_order_is_decided_in_this_method": true, "net_moment_μB_per_formula_unit": 2.0, "magnetisation_T": 0.12, "site_moments_μB": {"Ni3": -1.13, "Ni1": -1.32, "Ni2": 1.18, "Ni5": 1.68, "Ni4": 1.14, "O2": 0.34, "O1": -0.23, "O6": 0.07}, "list_of_orders": [{"order": "spins opposed in none of the Ni–Ni pairs at 2.86 Å, 2/3 at 2.88 Å, none at 4.83 Å and none at 4.88 Å", "energy_meV_per_magnetic_atom": -0.3}, {"order": "parallel spins", "energy_meV_per_magnetic_atom": 0}, {"order": "spins opposed in all of the Ni–Ni pairs at 2.86 Å, 2/3 at 2.88 Å, half at 4.83 Å and half at 4.88 Å", "energy_meV_per_magnetic_atom": 0.8}, {"order": "spins opposed in all of the Ni–Ni pairs at 2.86 Å, none at 2.88 Å, half at 4.83 Å and half at 4.88 Å", "energy_meV_per_magnetic_atom": 0.9}, {"order": "the ground state's order (spins opposed in all of the Ni–Ni pairs at 2.86 Å, half at 2.88 Å, none at 4.83 Å and 2/3 at 4.88 Å)", "energy_meV_per_magnetic_atom": 5.6}]}, "ground_state": {"method": "r²SCAN+U", "program": "dft", "energy_above_hull_meV_per_atom": 96}, "notes_on_the_results": {"notes": ["By their coarse meshes of k-points, the list's energies can be several meV off.", "The crystal's relaxation began in space group C2/m with 19 atoms in the primitive cell, and didn't keep that symmetry.", "Spins are opposed in all of the Ni1–Ni2 pairs at 2.86 Å and in all of the Ni1–Ni5 pairs at 2.87 Å.", "This is the lowest state found from 33 collinear starts. The list's distances and energies, per Ni, are from rougher runs with fewer k-points, on the structure relaxed from parallel spins. With the two compared states relaxed and with the full k-points, this state lies 3.5 meV per Ni below parallel spins. The order that is lowest in the list ends 2.4 meV per Ni above this one. The list leaves out further states, from +1.0 up.", "The electrons with a U may settle in several states, and this is the lowest that a search found in this cell. The orbitals with a U have less symmetry than the starting structure, and the atoms were free to follow."]}}